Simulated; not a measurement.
{"formula": "ZrTi2O6", "space_group": "Cm", "property": "band gap under pressure", "method": {"name": "r²SCAN, from cells of slightly less and more volume with the shape and atoms relaxed, at 0 K", "program": "dft", "known_error": "In our tests of r²SCAN on nine mostly stiff crystals without moments, the gap's dE/d ln V was on average 1.0 eV from the measured one and its dE/dP 7 meV per GPa, though a soft crystal's error per GPa can be many times that."}, "notes": ["The remaining notes are on the crystal's structure and ground state.", "In a wide-gap oxide of Ti, V, Nb, Ta, Mo or W, the gap in r²SCAN is typically 0 to 15% below the measured edge of absorption, by our tests."], "structure": {"cell": {"a": 9.819, "b": 3.653, "c": 6.625, "beta": 118.86}, "sites": [["Zr", "2a", 0, 0, 0], ["Ti", "2a", 0.1547, 0, 0.6007], ["Ti", "2a", 0.7991, 0, 0.3573], ["O", "2a", 0.2382, 0, 0.3471], ["O", "2a", 0.3344, 0, 0.8723], ["O", "2a", 0.6215, 0, 0.0568], ["O", "2a", 0.6812, 0, 0.5496], ["O", "2a", 0.9464, 0, 0.2632], ["O", "2a", 0.9913, 0, 0.6725]], "relaxed_in": "r²SCAN", "starting_structure": "a calculated one from the Alexandria database"}, "values": {"gap_slope_with_pressure_meV_per_GPa": 8.5, "gap_slope_with_log_volume_eV": -1.51, "least_direct_gap_slope_with_log_volume_eV": -1.51, "hydrostatic_bulk_modulus_GPa": 177}, "ground_state": {"method": "r²SCAN", "program": "dft", "energy_above_hull_meV_per_atom": 45, "band_gap_eV": 3.44, "magnetic_order": "none"}, "notes_on_the_results": {"notes": ["With 2% less and more volume (steps of 0.02 in ln V), and the shape and atoms relaxed, the pressure changes by +3.68 and −3.41 GPa, which is a bulk modulus of 177 GPa. Each 1% of volume changes a by 0.28%, b by 0.30% and c by 0.32%, and the angles too.", "The r²SCAN gap changes by +30 meV when squeezed and by −31 meV when stretched, so dE/d ln V is −1.51 eV and dE/dP is 8.5 meV per GPa.", "The gap stays direct, so the least direct gap has nearly the same slope.", "The remaining notes are on the crystal's structure and ground state.", "Another structure of this formula, one from the Materials Project in space group P1, lies 12 meV per atom below the crystal."]}, "run_times": {"this_property": ["r²SCAN relaxation in a fixed cell, 7 runs (9 atoms, 400 k-points): from 10 s (2 steps) to 27 s (5 steps) on 16 vCPUs (AMD EPYC), summing to 2.1 min.", "r²SCAN single point with band energies, 3 runs (9 atoms, bands at 77 k-points): from 14 s (100 k-points) to 16 s (108 k-points) on 4 vCPUs (AMD EPYC), summing to 45 s.", "Together these used 37 vCPU-minutes."]}}